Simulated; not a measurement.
{"formula": "NaAg2Bi3S6", "space_group": "C2/m", "property": "relaxed structure and formation energy", "method": {"name": "r²SCAN", "program": "dft", "known_error": "On compounds other than oxides and halides in our tests, it missed measured formation enthalpies by 0.06 eV per atom and volumes by 1.6% on average. Its competing phases and elements may have used any of our builds. Put on one zero, their energies agreed within 0.13 meV per atom in nine of ten, but about one magnetic run in fifty ended in another state."}, "notes": ["A learned potential took the relaxation's first steps, and DFT finished it. No distortion of lower symmetry was looked for, except any that an order of spins or orbitals brings, so the crystal may be unstable against one.", "The values with spin–orbit coupling rest on a further run, with no atom moved. All the others leave it out. In our tests on four compounds of Pb, formation energies lay 0.12 eV per atom below measured enthalpies on average without the coupling, and 0.03 below with it.", "The hull is built from a list of measured and predicted phases of these elements, in the same method. Most of those were relaxed by a learned potential and then loosely by DFT, which in a few left the potential's cell as it was.", "In our tests the cohesive energies of 22 transition metals missed by 0.4 eV per atom on average, and a compound carries its elements' errors in proportion.", "Without spin–orbit coupling, which lowers free atoms of Tl, Pb, Bi and Po, the cohesive energy is too high.", "A label such as Bi1 counts that element's sites, in the structure's order.", "The formation energy is relative to bcc Na, fcc Ag, rhombohedral Bi and orthorhombic S₈.", "Our list of phases has no other structure of this formula, so none was compared.", "r²SCAN puts Cu's and Ag's filled d levels too high, so such a compound's gap is typically 0.6 to 1.1 eV too narrow, and can close.", "With spin–orbit coupling a gap in r²SCAN is usually too narrow, so it needn't be nearer the real one than the gap without."], "values": {"formation_energy_eV_per_atom": -0.495, "energy_above_hull_meV_per_atom": 11, "cohesive_energy_eV_per_atom": 3.11, "band_gap_eV": 1.01, "gap_is_direct": false, "least_direct_gap_eV": 1.55, "density_g_per_cm3": 6.43, "volume_Å3_per_atom": 22.76, "magnetic_order": "none", "formation_energy_with_spin_orbit_eV_per_atom": -0.411, "band_gap_with_spin_orbit_eV": 0.59, "least_direct_gap_with_spin_orbit_eV": 1.19, "dimensions_of_bonding": 3, "is_polar": false, "nearest_neighbours_Å": {"Ag–S": 2.78, "Bi–S": 2.78, "Na–S": 2.86}, "neighbours": {"Na": "6 S at 2.86 Å [NaS₆ octahedron]", "Ag": "6 S (1 at 2.78, 2 at 2.81 and 3 at 2.83 Å) [AgS₆ octahedron]", "Bi1 and Bi2": "6 S at 2.78 to 2.87 Å [BiS₆ octahedron]", "S1": "3 Bi (1 at 2.78 and 2 at 2.87 Å), 2 Ag at 2.81 Å and 1 Na at 2.86 Å", "S2": "3 Ag at 2.83 Å and 3 Bi (2 at 2.84 and 1 at 2.86 Å)", "S3": "1 Ag at 2.78 Å, 3 Bi (2 at 2.81 and 1 at 2.87 Å) and 2 Na at 2.86 Å"}, "shortest_distances_of_other_pairs_Å": {"Ag–Bi": 3.97, "Na–Ag": 3.99, "Na–Bi": 3.99}, "lowest_mixture_of_other_formulas": [{"formula": "AgBiS2", "space_group": "P3_121", "share_of_atoms": 0.667, "formation_energy_eV_per_atom": -0.32, "structure_is_from": "our own calculations"}, {"formula": "NaBiS2", "space_group": "R-3m", "share_of_atoms": 0.333, "formation_energy_eV_per_atom": -0.878, "structure_is_from": "the Materials Project"}], "energy_above_that_mixture_meV_per_atom": 11}, "structure": {"cell": {"a": 17.39, "b": 4.029, "c": 7.986, "beta": 102.53}, "sites": [["Na", "2a", 0, 0, 0], ["Ag", "4i", 0.3352, 0, 0.6709], ["Bi", "2c", 0, 0, 0.5], ["Bi", "4i", 0.3323, 0, 0.1701], ["S", "4i", 0.1685, 0, 0.0856], ["S", "4i", 0.1688, 0, 0.5803], ["S", "4i", 0.4987, 0, 0.7455]], "relaxed_in": "r²SCAN", "before_relaxation": {"source": "a calculated one from the Alexandria database", "space_group": "C2/m", "cell": {"a": 17.509, "b": 4.046, "c": 8.025, "beta": 102.7}, "sites": [["Na", "2a", 0, 0, 0], ["Ag", "4i", 0.3357, 0, 0.6729], ["Bi", "2c", 0, 0, 0.5], ["Bi", "4i", 0.3324, 0, 0.1706], ["S", "4i", 0.1686, 0, 0.0854], ["S", "4i", 0.1686, 0, 0.5793], ["S", "4i", 0.4991, 0, 0.7452]]}}, "notes_on_the_results": {"notes": ["Through its 6 S, Na shares edges with 2 Na, 4 Ag and 6 Bi, and corners with 6 Bi. Through its 6 S, Ag shares edges with 2 Na, 4 Ag and 6 Bi, and corners with 6 Bi. Through its 6 S, Bi1 shares edges with 2 Na, 4 Ag and 6 Bi, and corners with 4 Na and 2 Ag. Through its 6 S, Bi2 shares edges with 2 Na, 4 Ag and 6 Bi, and corners with 1 Na and 5 Ag.", "No moments survive from a start with parallel spins.", "The band gap is indirect, from a point near k = (1, 0.22, −0.5) to the zone-boundary point k = (1, 0, −0.5). The least direct gap lies at a point near k = (0.5, 0, 0.36). Here k is in the reciprocal axes of the conventional cell."]}, "run_times": {"relaxation_and_ground_state": ["The learned potential PET-MAD, first guess at the structure, which DFT may not use (12 atoms): 12 s on 4 vCPUs (AMD EPYC).", "r²SCAN single point, 3 runs (12 atoms): from 9 s (25 k-points) to 34 s (162 k-points) on 4 vCPUs (Intel Xeon), summing to 62 s.", "r²SCAN relaxation (12 atoms, 36 k-points, 4 steps): 12 s on 4 vCPUs (Intel Xeon).", "r²SCAN single point with band energies, 2 runs (12 atoms, 36 k-points): 13 s (bands at 86 k-points) and 15 s (bands at 76 k-points) on 16 vCPUs (Intel Xeon).", "r²SCAN single point with band energies (12 atoms, 36 k-points, bands at 11 k-points): 13 s on 4 vCPUs (Intel Xeon).", "r²SCAN+SOC single point with band energies, 2 runs (12 atoms, 25 k-points): 10 s (bands at 12 k-points) and 12 s (with a search for the band edges over many further k-points) on 16 vCPUs (Intel Xeon).", "Together these used 20 vCPU-minutes."]}}